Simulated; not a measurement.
{"material": "amorphous SiO₂/largely crystalline HfO₂ with an oxide layer of 75% Nb and 25% Sn", "family": "dipole layers between amorphous silica and largely crystalline hafnia", "design": {"dopant": "Nb", "codopant": "Sn", "share": 25}, "added_cations_1e14_per_cm2": {"Nb": 5.44, "Sn": 1.81}, "method": "Learned potentials made this structure. NEP89 quenched the two films, and PET-MAD relaxed them, and then, with every mass set to 25 u, melted the middle of the stack at 5000 K, held it at 3200 K for 4.5 ps, cooled it to 1400 K in 9 ps and then to 100 K, and relaxed it. r²SCAN at 500 eV (PAW, Γ point, dipole correction) then relaxed it for up to 12 steps, towards 0.12 eV/Å. Atoms tagged 0 stayed where the potentials put them, and those tagged 2 moved as one body. The undoped stacks' and crystalline oxides' values were calculated beforehand in the DFT code, with the same PAW files. A threshold shift is the vacuum step of a blank, which is the same stack with a layer of HfO₂, less this stack's.", "check_against_measurements": "This method missed its check: for six elements, differences between mean shifts were 0.32 V off, where 0.25 was allowed and predicting no change gives 0.44. That supports a large change's direction, and not its size. The other quantities are unchecked. No measured shift was compared for Nb. No measured shift was compared for Sn.", "limits": "There is no silicon channel, gate metal or fixed charge, and the layer was put at the interface by hand. The potentials have no explicit long-range electrostatics. PET-MAD's energies favour large dipoles more than r²SCAN's do, so it probably exaggerates differences between layers. The slab's free faces can set its gap. The melt's height is fixed by an assumed volume for each oxide, which the added thickness mostly repeats.", "note": "This is one small glass. Its step scatters from glass to glass by 0.6 to 1.2 V, depending on the layer, so only the mean of many is a prediction. A state's shares are as the DFT code divides it among the atoms, and another division would give other shares.", "zero_of_the_shifts": "The blank only adds HfO₂ to HfO₂, which should shift nothing, yet its vacuum step lies 0.26 ± 0.05 V from that of the stack with no layer, for an unknown cause. So the zero of these shifts is unsure by about that much, and those from the blank were mostly more negative than the measured ones. This layer's mean shift is negative from the blank and positive from the stack with no layer, so the calculation doesn't show which way it moves a threshold.", "threshold_shift_of_all_cells_V": {"mean": -0.261, "standard_error": 0.077, "cells": 123, "mean_from_the_stack_with_no_layer": 0.012}, "r2SCAN": {"vacuum_step_hafnia_less_silica_eV": -1.191, "slab_gap_eV": 2.621, "highest_filled_state_shares": {"O": 0.95, "Si": 0.0, "Hf": 0.05, "Sn": 0.0, "Nb": 0.0}, "lowest_empty_state_shares": {"O": 0.35, "Si": 0.01, "Hf": 0.02, "Sn": 0.04, "Nb": 0.58}, "threshold_shift_V": 0.1, "largest_force_left_eV_per_angstrom": 0.091, "dopants": {"Nb": {"effective_coordination_number": 4.22, "oxygen_bond_angstrom": 1.887, "share_of_its_oxygens_on_Si": 0.22, "share_of_its_oxygens_on_Hf": 0.52}, "Sn": {"effective_coordination_number": 4.76, "oxygen_bond_angstrom": 2.023, "share_of_its_oxygens_on_Si": 0.0, "share_of_its_oxygens_on_Hf": 0.88}}, "Si_O_Si_bridges": 44, "oxygens_on_one_Si": 8, "O_O_bonds": 0}, "structure_from_the_learned_potentials": {"cell_angstrom": [10.5, 10.5, 30.0], "elements": "O O O Si O O Si Si O O O O O O Si O O Si Si O O O Si O O Si Si Si Si O O O Si Si O O O O O O O O O Si O Si O O O O O O Si Si Si O Si O Si O Si O O Si O Si Si O O O O O O O Hf Hf O O O Hf O O O Hf O Hf Hf O O O O Hf O Hf O O Hf O Hf O Hf O O Hf O Hf O O O O O O Hf O O O O Hf Hf Hf O O O O O Hf O Hf O O O Hf Hf Hf O O Hf O Hf O O O O O O Sn O O O Nb Nb O O O O O Sn Nb O Nb O O Nb O O O O O O O Nb", "tags": "010101000100110001111001111100000010100001110011001100111000000011110011212111122111122221111111211112222122122221112211222111121211211221221121111111111111111111111111111", "positions_angstrom": [[1.491, 1.993, 8.903], [2.032, 4.563, 10.114], [9.067, 2.102, 5.398], [4.973, 9.435, 11.794], [9.126, 8.83, 7.555], [8.121, 9.869, 14.478], [10.117, 4.784, 8.279], [3.852, 3.66, 6.567], [1.049, 8.034, 7.622], [0.725, 6.736, 11.584], [8.272, 7.332, 5.555], [5.706, 0.946, 8.125], [7.193, 2.118, 9.871], [0.324, 10.129, 9.06], [5.2, 6.271, 7.181], [8.322, 10.027, 5.36], [3.523, 3.583, 8.127], [0.596, 0.986, 9.885], [0.435, 4.745, 14.02], [0.085, 4.374, 12.479], [9.108, 8.801, 11.753], [2.605, 4.09, 5.654], [10.39, 8.672, 8.558], [1.142, 0.509, 11.32], [8.762, 6.175, 11.639], [8.368, 2.069, 10.985], [7.843, 9.794, 11.421], [9.394, 4.689, 11.414], [1.323, 4.971, 6.029], [8.034, 4.657, 5.751], [4.728, 7.453, 6.175], [4.507, 6.543, 8.628], [7.152, 0.854, 8.876], [3.943, 8.838, 6.471], [2.496, 7.241, 9.945], [4.949, 4.838, 6.477], [9.934, 4.683, 9.874], [9.481, 3.463, 7.575], [6.614, 1.457, 5.679], [8.233, 0.871, 7.657], [0.058, 4.29, 5.289], [7.492, 10.038, 9.821], [2.08, 2.014, 17.64], [3.813, 7.863, 9.268], [1.112, 4.947, 7.657], [1.286, 8.006, 6.009], [9.744, 1.833, 10.182], [3.491, 2.456, 10.544], [4.82, 10.1, 6.044], [6.773, 6.34, 7.442], [8.322, 3.516, 11.685], [9.92, 7.636, 9.66], [9.26, 3.594, 5.958], [5.319, 1.043, 6.534], [2.597, 3.166, 9.391], [3.057, 5.74, 12.111], [3.95, 1.898, 11.99], [9.29, 6.03, 7.64], [9.034, 8.709, 5.931], [0.013, 8.662, 5.281], [8.076, 6.075, 6.558], [2.578, 8.879, 5.621], [1.52, 6.485, 5.532], [8.101, 0.973, 6.034], [4.834, 0.554, 11.721], [2.015, 6.02, 10.866], [9.764, 7.399, 11.23], [10.088, 9.915, 16.302], [3.565, 8.89, 8.05], [4.25, 2.17, 6.138], [2.832, 1.531, 13.055], [5.663, 2.991, 18.09], [6.903, 5.358, 24.012], [6.086, 7.738, 14.754], [4.191, 5.596, 24.112], [0.463, 5.396, 19.664], [4.299, 5.858, 14.555], [8.897, 9.17, 19.199], [2.62, 7.523, 15.925], [4.307, 1.693, 24.152], [8.215, 0.244, 24.154], [6.945, 7.795, 19.939], [10.328, 0.957, 19.158], [8.805, 2.086, 20.055], [8.145, 0.799, 11.982], [6.972, 7.286, 23.326], [1.409, 3.552, 22.543], [5.269, 7.308, 24.545], [10.489, 3.476, 24.131], [0.309, 7.223, 20.662], [0.938, 9.023, 13.861], [5.56, 2.164, 19.847], [10.18, 3.448, 19.492], [1.222, 0.403, 13.324], [8.387, 1.173, 21.782], [6.533, 9.132, 12.1], [9.565, 9.066, 23.947], [8.88, 6.007, 19.428], [3.718, 10.038, 20.038], [0.619, 7.865, 17.636], [8.875, 7.646, 20.671], [8.031, 8.044, 24.719], [8.318, 6.168, 22.181], [9.181, 5.095, 23.706], [5.698, 1.942, 22.719], [3.796, 5.242, 20.401], [2.721, 2.102, 23.07], [4.901, 5.383, 22.297], [7.434, 1.226, 18.904], [2.337, 5.008, 23.549], [2.986, 10.485, 24.311], [8.49, 8.999, 22.237], [6.393, 3.864, 22.564], [3.415, 9.606, 21.991], [7.82, 4.741, 17.256], [2.369, 5.858, 18.835], [10.264, 6.755, 24.192], [4.18, 8.922, 23.781], [6.805, 9.566, 18.829], [0.486, 7.94, 15.414], [4.638, 3.643, 24.626], [5.499, 0.003, 24.272], [8.026, 3.283, 23.61], [5.309, 5.642, 19.192], [1.754, 0.157, 20.534], [7.016, 6.194, 18.557], [5.811, 0.075, 20.549], [9.392, 1.787, 23.489], [4.642, 3.243, 12.736], [0.213, 0.338, 24.099], [4.725, 3.524, 20.971], [1.565, 2.023, 19.56], [6.835, 0.103, 22.646], [6.156, 1.553, 16.891], [7.282, 3.328, 20.749], [2.884, 7.336, 24.007], [1.694, 0.206, 22.578], [8.977, 7.455, 15.639], [1.301, 6.813, 22.8], [5.806, 8.757, 22.379], [0.339, 1.89, 21.888], [0.072, 5.043, 22.049], [0.843, 8.782, 22.915], [2.678, 6.5, 21.379], [7.443, 1.96, 15.369], [0.082, 9.74, 18.233], [5.064, 0.186, 18.096], [4.062, 8.265, 19.152], [1.989, 3.88, 20.52], [4.216, 8.046, 14.753], [9.459, 4.014, 16.833], [3.585, 1.576, 19.776], [0.228, 5.068, 17.575], [4.052, 8.783, 13.005], [9.558, 2.124, 16.883], [0.602, 6.286, 14.368], [2.617, 7.647, 17.984], [3.096, 0.73, 16.685], [6.747, 7.869, 17.426], [7.524, 8.549, 15.686], [4.458, 1.731, 15.892], [9.783, 4.146, 14.979], [8.972, 0.894, 15.394], [2.005, 0.466, 15.315], [7.396, 10.215, 16.857], [1.933, 4.065, 14.255], [4.285, 9.483, 15.79], [4.595, 8.684, 10.42], [10.125, 1.37, 14.031], [2.257, 9.839, 18.075], [3.558, 4.612, 13.496]]}, "structure_after_r2SCAN": {"cell_angstrom": [10.5, 10.5, 30.0], "elements": "O O O Si O O Si Si O O O O O O Si O O Si Si O O O Si O O Si Si Si Si O O O Si Si O O O O O O O O O Si O Si O O O O O O Si Si Si O Si O Si O Si O O Si O Si Si O O O O O O O Hf Hf O O O Hf O O O Hf O Hf Hf O O O O Hf O Hf O O Hf O Hf O Hf O O Hf O Hf O O O O O O Hf O O O O Hf Hf Hf O O O O O Hf O Hf O O O Hf Hf Hf O O Hf O Hf O O O O O O Sn O O O Nb Nb O O O O O Sn Nb O Nb O O Nb O O O O O O O Nb", "tags": "010101000100110001111001111100000010100001110011001100111000000011110011212111122111122221111111211112222122122221112211222111121211211221221121111111111111111111111111111", "positions_angstrom": [[1.491, 1.993, 8.903], [2.046, 4.561, 10.106], [9.067, 2.102, 5.398], [5.081, 9.436, 11.749], [9.126, 8.83, 7.555], [8.409, 9.818, 14.433], [10.117, 4.784, 8.279], [3.852, 3.66, 6.567], [1.049, 8.034, 7.622], [0.791, 6.749, 11.586], [8.272, 7.332, 5.555], [5.706, 0.946, 8.125], [7.243, 2.121, 9.871], [0.322, 10.12, 9.084], [5.2, 6.271, 7.181], [8.322, 10.027, 5.36], [3.523, 3.583, 8.127], [0.638, 0.974, 9.904], [0.666, 4.71, 13.949], [0.202, 4.377, 12.429], [9.2, 8.82, 11.731], [2.605, 4.09, 5.654], [10.39, 8.672, 8.558], [1.256, 0.503, 11.31], [8.838, 6.175, 11.672], [8.41, 2.07, 11.001], [7.92, 9.797, 11.408], [9.458, 4.684, 11.426], [1.323, 4.971, 6.029], [8.034, 4.657, 5.751], [4.728, 7.453, 6.175], [4.507, 6.543, 8.628], [7.152, 0.854, 8.876], [3.943, 8.838, 6.471], [2.501, 7.259, 9.924], [4.949, 4.838, 6.477], [9.947, 4.681, 9.871], [9.481, 3.463, 7.575], [6.614, 1.457, 5.679], [8.233, 0.871, 7.657], [0.058, 4.29, 5.289], [7.528, 10.046, 9.816], [2.469, 1.958, 17.653], [3.828, 7.866, 9.265], [1.112, 4.947, 7.657], [1.286, 8.006, 6.009], [9.801, 1.826, 10.232], [3.528, 2.444, 10.504], [4.82, 10.1, 6.044], [6.773, 6.34, 7.442], [8.386, 3.516, 11.71], [9.946, 7.612, 9.653], [9.26, 3.594, 5.958], [5.319, 1.043, 6.534], [2.602, 3.161, 9.387], [3.179, 5.75, 12.035], [4.116, 1.892, 11.902], [9.29, 6.03, 7.64], [9.034, 8.709, 5.931], [0.013, 8.662, 5.281], [8.076, 6.075, 6.558], [2.578, 8.879, 5.621], [1.52, 6.485, 5.532], [8.101, 0.973, 6.034], [4.997, 0.552, 11.583], [2.066, 6.022, 10.851], [9.828, 7.398, 11.23], [10.409, 9.85, 16.277], [3.565, 8.89, 8.05], [4.25, 2.17, 6.138], [3.066, 1.475, 13.016], [6.023, 2.905, 18.089], [7.326, 5.285, 24.0], [6.338, 7.714, 14.702], [4.614, 5.522, 24.1], [0.823, 5.311, 19.651], [4.548, 5.832, 14.435], [9.294, 9.109, 19.171], [2.933, 7.461, 15.906], [4.73, 1.62, 24.139], [8.638, 0.171, 24.142], [7.346, 7.754, 19.916], [10.738, 0.89, 19.126], [9.206, 1.995, 20.036], [8.174, 0.799, 11.99], [7.395, 7.213, 23.313], [1.832, 3.478, 22.53], [5.692, 7.235, 24.532], [10.912, 3.403, 24.119], [0.705, 7.157, 20.609], [1.226, 8.958, 13.846], [5.961, 2.085, 19.852], [10.587, 3.364, 19.54], [1.472, 0.343, 13.305], [8.816, 1.088, 21.764], [6.627, 9.092, 12.071], [9.988, 8.993, 23.935], [9.247, 5.926, 19.428], [4.121, 9.948, 20.027], [0.944, 7.787, 17.61], [9.276, 7.573, 20.655], [8.454, 7.971, 24.706], [8.741, 6.095, 22.168], [9.604, 5.022, 23.693], [6.121, 1.869, 22.706], [4.194, 5.177, 20.397], [3.144, 2.029, 23.057], [5.324, 5.31, 22.285], [7.82, 1.14, 18.896], [2.76, 4.935, 23.536], [3.408, 10.412, 24.299], [8.913, 8.926, 22.224], [6.816, 3.791, 22.551], [3.838, 9.547, 21.978], [8.15, 4.713, 17.231], [2.724, 5.781, 18.815], [10.687, 6.682, 24.179], [4.603, 8.849, 23.769], [7.211, 9.516, 18.803], [0.785, 7.879, 15.395], [5.061, 3.57, 24.614], [5.922, -0.07, 24.259], [8.449, 3.21, 23.598], [5.687, 5.599, 19.158], [2.154, 0.056, 20.506], [7.387, 6.163, 18.542], [6.203, -0.012, 20.526], [9.815, 1.714, 23.476], [4.849, 3.234, 12.585], [0.636, 0.265, 24.086], [5.145, 3.468, 20.953], [1.974, 1.946, 19.576], [7.258, 0.03, 22.633], [6.465, 1.479, 16.871], [7.699, 3.236, 20.74], [3.307, 7.263, 23.995], [2.117, 0.133, 22.566], [9.269, 7.408, 15.56], [1.724, 6.74, 22.788], [6.228, 8.684, 22.366], [0.772, 1.812, 21.874], [0.498, 4.977, 22.031], [1.266, 8.709, 22.902], [3.102, 6.454, 21.363], [7.762, 1.929, 15.352], [0.45, 9.682, 18.19], [5.434, 0.102, 18.077], [4.393, 8.182, 19.114], [2.415, 3.81, 20.51], [4.474, 8.02, 14.708], [9.766, 3.956, 16.793], [3.989, 1.49, 19.791], [0.547, 4.973, 17.558], [4.192, 8.844, 13.004], [9.879, 2.064, 16.874], [0.887, 6.235, 14.335], [2.941, 7.564, 17.964], [3.407, 0.666, 16.648], [7.12, 7.835, 17.392], [7.814, 8.495, 15.623], [4.784, 1.65, 15.855], [10.054, 4.095, 14.939], [9.263, 0.842, 15.394], [2.286, 0.447, 15.292], [7.752, 10.173, 16.804], [2.16, 4.012, 14.092], [4.57, 9.435, 15.77], [4.644, 8.658, 10.408], [10.386, 1.315, 14.002], [2.596, 9.753, 18.011], [3.784, 4.612, 13.371]]}, "run_times": ["melt and quench of 2 cells with the learned potential PET-MAD, 64 runs (171 atoms): 3,361 to 6,929 s each on 4 vCPUs (AMD EPYC, Intel Xeon).", "r²SCAN relaxation, 128 runs (171 atoms): 155 to 892 s each on 16 vCPUs (AMD EPYC, Intel Xeon).", "HSE06 single point, 4 runs (171 atoms): 633 to 824 s each on 16 vCPUs (AMD EPYC, Intel Xeon)."]}